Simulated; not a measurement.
{"formula": "CsMgF3", "space_group": "Pm-3m", "property": "relaxed structure and formation energy", "method": {"name": "r²SCAN", "program": "dft", "known_error": "On oxides and halides in our tests, it missed measured formation enthalpies by 0.07 eV per atom and volumes by 1% on average. Its competing phases and elements may have used one too. Put on one zero, their energies agreed within 0.13 meV per atom in nine of ten, but about one magnetic run in fifty ended in another state."}, "notes": ["A learned potential took the relaxation's first steps, and DFT finished it. No distortion of lower symmetry was looked for, except any that an order of spins or orbitals brings, so the crystal may be unstable against one.", "The hull is built from a list of measured and predicted phases of these elements, in the same method. Most of those were relaxed by a learned potential and then loosely by DFT, which in a few left the potential's cell as it was.", "The formation energy is relative to bcc Cs, hcp Mg and F₂ molecules.", "A real form can lie above another if it is made at high pressure or temperature. DFT can also misrank two forms, as r²SCAN puts rutile above anatase, and hcp Co above bcc.", "The gap of a halide in r²SCAN is typically 25 to 35% too narrow, by our tests."], "values": {"formation_energy_eV_per_atom": -3.455, "energy_above_hull_meV_per_atom": 48, "cohesive_energy_eV_per_atom": 4.46, "band_gap_eV": 8.0, "gap_is_direct": true, "least_direct_gap_eV": 8.0, "density_g_per_cm3": 4.82, "volume_Å3_per_atom": 14.75, "magnetic_order": "none", "dimensions_of_bonding": 3, "is_polar": false, "nearest_neighbours_Å": {"Mg–F": 2.1, "Cs–F": 2.97}, "neighbours": {"Cs": "12 F at 2.97 Å [CsF₁₂ cuboctahedron]", "Mg": "6 F at 2.10 Å [MgF₆ octahedron]", "F": "2 Mg at 2.10 Å (180° apart) and 4 Cs at 2.97 Å"}, "shortest_distances_of_other_pairs_Å": {"Cs–Mg": 3.63}, "lowest_mixture_of_other_formulas": [{"formula": "Cs7Mg6F19", "space_group": "C2/m", "share_of_atoms": 0.914, "formation_energy_eV_per_atom": -3.472, "structure_is_by_analogy": true}, {"formula": "MgF2", "space_group": "P4_2/mnm", "share_of_atoms": 0.086, "formation_energy_eV_per_atom": -3.835, "structure_is_from": "the Materials Project"}], "energy_above_that_mixture_meV_per_atom": 48}, "structure": {"cell": {"a": 4.193}, "sites": [["Cs", "1a", 0, 0, 0], ["Mg", "1b", 0.5, 0.5, 0.5], ["F", "3c", 0, 0.5, 0.5]], "relaxed_in": "r²SCAN", "before_relaxation": {"source": "a calculated one from the Materials Project", "space_group": "Pm-3m", "cell": {"a": 4.252}, "sites": [["Cs", "1a", 0, 0, 0], ["Mg", "1b", 0.5, 0.5, 0.5], ["F", "3c", 0, 0.5, 0.5]]}}, "notes_on_the_results": {"notes": ["Through its 6 F, Mg shares corners with 6 Mg (Mg–F–Mg 180°). That count leaves out Cs.", "Another structure of this formula, one from Alexandria in space group R-3m, lies 47 meV per atom below the crystal. That structure has a formation energy of −3.502 eV per atom and 16.1 Å³ per atom, and is listed with 15 atoms in its primitive cell. On its own mesh of k-points, that structure's gap is 7.9 eV in r²SCAN.", "The relaxed crystal is itself among the listed phases, one from the Materials Project, and the Materials Project or the COD lists a sample in its space group.", "No moments survive from a start with parallel spins.", "The band gap is direct, at Γ."]}, "run_times": {"relaxation_and_ground_state": ["r²SCAN single point, 2 runs (5 atoms): 4 s (128 k-points, spin-polarised) and 4 s (500 k-points) on 4 vCPUs (Intel Xeon).", "r²SCAN relaxation (5 atoms, 128 k-points, 4 steps): 4 s on 4 vCPUs (Intel Xeon).", "r²SCAN single point with band energies, 2 runs (5 atoms, 128 k-points): 4 s (bands at 9 k-points) and 5 s (bands at 48 k-points) on 4 vCPUs (Intel Xeon).", "Together these used 84 vCPU-seconds."]}}